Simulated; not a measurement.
{"series": "Rh(C2H4)2(acac)* → Rh(C2H4)2* + acac* (acac is acetylacetonate, C5H7O2), on the clean faces of conductors", "what_changes": "the face", "about": "These values are gathered from the members' own records, and the series may have further members that aren't given here. A pair of members is compared in the methods that have both. The methods disagree on it if two put it in opposite orders, each by more than any stated margin, and it's otherwise too close to tell if one is within that margin. Signs are counted likewise. A percentage is null where the mean size is within the margin. Agreement between methods doesn't show that they're right.", "quantities": [{"quantity": "the reaction's energy, in eV", "methods_and_checks": ["Plane-wave PAW DFT. rev-vdW-DF2 made the structures and vibrations, from starts that learned potentials proposed, and r²SCAN+rVV10, optB88-vdW and RPBE are single points on those structures. optB88-vdW is close kin to rev-vdW-DF2, so their agreement shows little, and RPBE has no dispersion, so it binds large fragments too weakly. A star marks what is adsorbed. Each fragment is alone in its cell on a clean face, where a film that grows is crowded and rough. Energies are electronic, with no zero-point energy unless they say so. Against 9 binding energies of H, O and small molecules on Ru, Rh and Ir, derived from measurements, the mean absolute error was 0.33 eV (29% of the mean size) in rev-vdW-DF2, 0.49 (43%) in r²SCAN+rVV10, 0.33 (29%) in optB88-vdW and 0.29 (25%) in RPBE. In rev-vdW-DF2, all of them were too strong. RPBE's error is mostly that of NH₃ and two alkanes, which it binds too weakly or not at all. In rev-vdW-DF2, 7 differences between them of over 0.2 eV (0.61 on average) were 25% off, and 100% had the right sign. So rev-vdW-DF2 missed our pass mark (0.2 eV and 25%, with differences under 50% off and 85% right in sign). Trends between faces are barely tested. No measured case had a halogen, a precursor or a large ligand, or was on Mo or a compound. In all 26 whole reactions that were checked against tabulated enthalpies (of metal halides, carbonyls and RuO₄), all four methods put the way from the gaseous precursor to the film too far uphill, by a mean 1.6 to 1.9 eV a molecule (47% to 57% of the mean size). Their spread doesn't show this error, and how it's shared among the steps is unknown."], "members": [{"member": "Rh(100)", "rev-vdW-DF2": -0.73, "r²SCAN+rVV10": -0.75, "optB88-vdW": -0.7, "RPBE": -0.92}, {"member": "Rh(111)", "note": "Rh(C2H4)2(acac)* is taken as it lands from the gas, with no full bond from its Rh to the slab. A form with one may be much lower, and may be the one in which it lands on another face.", "rev-vdW-DF2": 0.0, "r²SCAN+rVV10": 0.02, "optB88-vdW": 0.07, "RPBE": -0.17}, {"member": "Rh(211)", "note": "Rh(C2H4)2* has a pose 0.15 eV lower in rev-vdW-DF2 that counts as broken, though its Rh–C distance is only 2.75 Å, so its energy depends on where a bond is taken to end.", "rev-vdW-DF2": -1.41, "r²SCAN+rVV10": -1.46, "optB88-vdW": -1.34, "RPBE": -1.57}], "agreement": {"margin": 0.05, "all methods but RPBE": {"on_each_member's_sign": {"agree": 2, "disagree": 0, "too_close_to_tell": 1}, "on_each_pair's_order": {"agree": 3, "disagree": 0}}, "all methods": {"on_each_member's_sign": {"agree": 2, "disagree": 1}, "on_each_pair's_order": {"agree": 3, "disagree": 0}}, "r²SCAN+rVV10 against rev-vdW-DF2": {"on_each_member's_sign": {"agree": 2, "disagree": 0, "too_close_to_tell": 1}, "on_each_pair's_order": {"agree": 3, "disagree": 0}, "mean_difference": -0.0167, "mean_absolute_difference_as_percent_of_the_mean_size": 4.2, "mean_absolute_difference_in_changes_between_members_as_percent_of_their_mean_size": 5.0}, "optB88-vdW against rev-vdW-DF2": {"on_each_member's_sign": {"agree": 2, "disagree": 0, "too_close_to_tell": 1}, "on_each_pair's_order": {"agree": 3, "disagree": 0}, "mean_difference": 0.0567, "mean_absolute_difference_as_percent_of_the_mean_size": 7.9, "mean_absolute_difference_in_changes_between_members_as_percent_of_their_mean_size": 2.8}, "RPBE against rev-vdW-DF2": {"on_each_member's_sign": {"agree": 2, "disagree": 0, "too_close_to_tell": 1}, "on_each_pair's_order": {"agree": 3, "disagree": 0}, "mean_difference": -0.173, "mean_absolute_difference_as_percent_of_the_mean_size": 24.3, "mean_absolute_difference_in_changes_between_members_as_percent_of_their_mean_size": 2.1}}}, {"quantity": "the barrier, as the rise from the reactants to the highest of them, the top and the products, in eV", "methods_and_checks": ["Plane-wave PAW DFT. rev-vdW-DF2 made the structures and vibrations, from starts that learned potentials proposed, and r²SCAN+rVV10, optB88-vdW and RPBE are single points on those structures. optB88-vdW is close kin to rev-vdW-DF2, so their agreement shows little, and RPBE has no dispersion, so it binds large fragments too weakly. A star marks what is adsorbed. Each fragment is alone in its cell on a clean face, where a film that grows is crowded and rough. Energies are electronic, with no zero-point energy unless they say so. Against 15 barriers of small molecules on Ru, Rh, Ir and NiAl, derived from measurements (three are those of functionals that match molecular beams, one of them RPBE), the mean absolute error was 0.41 eV (46% of the mean size) in rev-vdW-DF2, 0.50 (55%) in r²SCAN+rVV10, 0.35 (39%) in optB88-vdW and 0.16 (18%) in RPBE. On average rev-vdW-DF2 put the 7 from the gas 0.56 eV (77%) too low, the 5 splittings on the surface 0.29 eV (31%) too low and the 3 recombinations 0.28 eV (22%) too high. In rev-vdW-DF2, 29 differences between them of over 0.2 eV (0.87 on average) were 58% off, and 86% had the right sign. So rev-vdW-DF2 missed our pass mark (0.2 eV and 25%, with differences under 50% off and 85% right in sign). RPBE met it. Trends between faces are barely tested. No measured case had a halogen, a precursor or a large ligand, or was on Mo or a silicide. In all 26 whole reactions that were checked against tabulated enthalpies (of metal halides, carbonyls and RuO₄), all four methods put the way from the gaseous precursor to the film too far uphill, by a mean 1.6 to 1.9 eV a molecule (47% to 57% of the mean size). Their spread doesn't show this error, and how it's shared among the steps is unknown."], "members": [{"member": "Rh(100)", "r²SCAN+rVV10": 0.91, "optB88-vdW": 0.76, "RPBE": 0.54}, {"member": "Rh(111)", "note": "Rh(C2H4)2(acac)* is taken as it lands from the gas, with no full bond from its Rh to the slab. A form with one may be much lower, and may be the one in which it lands on another face. On PET-MAD the molecule broke as it landed in 12 of 112 tries, so it probably also has a faster way to split than this one.", "rev-vdW-DF2": 0.45, "r²SCAN+rVV10": 0.56, "optB88-vdW": 0.45, "RPBE": 0.38}, {"member": "Rh(211)", "note": "Rh(C2H4)2* has a pose 0.15 eV lower in rev-vdW-DF2 that counts as broken, though its Rh–C distance is only 2.75 Å, so its energy depends on where a bond is taken to end.", "rev-vdW-DF2": 0.44, "r²SCAN+rVV10": 0.53, "optB88-vdW": 0.37, "RPBE": 0.17}]}]}